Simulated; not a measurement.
{"formula": "RbV5Te8", "space_group": "C2/m", "property": "plasma frequency and Fermi velocity", "method": {"name": "r²SCAN+rVV10", "program": "The DFT code and BoltzTraP2 26.3.1", "known_error": "In our tests on 28 metals, its plasma frequencies missed the measured ones by 13% in the median and were mostly too high, most of all in the magnets Fe and FeSn, at 1.7 and 2.6 times the measured."}, "notes": ["BoltzTraP2 interpolated the bands from 414 irreducible k-points. The sums over the Fermi surface are at 300 K, without spin–orbit coupling. The plasma frequency is Drude's, unscreened. All electrons are taken to have one mean free path λ, which isn't calculated. Correlations that make electrons heavier are left out.", "These are the figures of the magnetic order that is given, and can change much with that order.", "The remaining notes are on the crystal's structure and ground state.", "r²SCAN+rVV10 can give a metal moments that are too large, or that the real one lacks, and can choose the wrong order.", "r²SCAN's large moments on V made several metals' volumes over 5% too large in our tests."], "values": {"plasma_frequency_eV": 0.71, "rms_fermi_velocity_1e5_m_per_s": 1.14, "resistivity_times_mean_free_path_1e-16_ohm_m2": 148, "lowest_plasma_frequency_eV": 0.6, "highest_plasma_frequency_eV": 0.8, "resistivity_times_mean_free_path_along_best_axis_1e-16_ohm_m2": 112, "resistivity_times_mean_free_path_along_worst_axis_1e-16_ohm_m2": 223, "spin_polarisation_of_current_percent": 70}, "structure": {"cell": {"a": 20.05, "b": 3.94, "c": 9.732, "beta": 103.79}, "sites": [["Rb", "2a", 0, 0, 0], ["V", "2d", 0, 0.5, 0.5], ["V", "4i", 0.1526, 0, 0.4981], ["V", "4i", 0.2049, 0, 0.8316], ["Te", "4i", 0.0696, 0, 0.6755], ["Te", "4i", 0.2592, 0, 0.3473], ["Te", "4i", 0.334, 0, 0.0054], ["Te", "4i", 0.4113, 0, 0.6763]], "relaxed_in": "r²SCAN+rVV10", "starting_structure": "a calculated one, made by putting other elements into a structure from the Materials Project or the Crystallography Open Database and relaxing it with the learned potential PET-OMat"}, "ground_state": {"method": "r²SCAN+rVV10", "program": "dft", "energy_above_hull_meV_per_atom": 0, "magnetic_order": "ferromagnetic"}, "notes_on_the_results": {"notes": ["The plasma frequency is 0.80 eV along b, 0.73 at 9° from a and 0.60 at 9° from the normal to the ab plane, with a root mean square of 0.71.", "The resistivity times λ is 112 × 10⁻¹⁶ Ω m² along b, 145 at 5° from a and 223 at 5° from the normal to the ab plane, with a harmonic mean of 148.", "The mean plasma frequency is 0.66 eV for the majority spin and 0.28 eV for the minority spin, which add in squares. In these sums the two spins have 0.39 and 0.01 states per eV and atom, with root-mean-square velocities of 1.06 and 2.68 × 10⁵ m/s. With one relaxation time, the current's spin polarisation is 70%, in favour of the majority spin."]}, "run_times": {"this_property": ["r²SCAN+rVV10 single point with band energies, 5 runs (14 atoms, 294 k-points, spin-polarised): from 76 s (bands at 60 k-points) to 5.0 min (bands at 414 k-points) on 16 vCPUs, summing to 15 min.", "BoltzTraP2, band interpolation and Boltzmann transport, 3 runs (14 atoms, 12 bands): from 4 s (60 irreducible k-points) to 5 s (414 irreducible k-points) on 4 vCPUs (AMD EPYC), summing to 13 s.", "Together these used 4.0 vCPU-hours."]}}